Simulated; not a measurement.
{"formula": "Nb2Co3Ga2", "space_group": "R3m", "property": "magnetic ground state among collinear orders", "method": {"name": "r²SCAN", "program": "dft", "known_error": "On metals of V to Ni other than oxides and halides in our tests, it told rightly whether a magnet has a net moment or is an antiferromagnet in 82 of 96, made strong magnets' net moments 14% too large on average, and gave moments to 13 of 22 that have no magnetic order. Its competing phases and elements may have used any of our builds. Put on one zero, their energies agreed within 0.13 meV per atom in nine of ten, but about one magnetic run in fifty ended in another state."}, "notes": ["The moments are spins alone, and a site's is that within a sphere whose radius is about 0.4 of its atom's shortest bond.", "A label such as Nb2 counts that element's sites, in the structure's order.", "The polarisation is averaged over about 0.1 eV.", "Moments that are too large can reverse the polarisation's sign, as they do in iron.", "r²SCAN puts the magnetic metals Cr, Fe and Co too low in energy beside many of their compounds, so one that has been made can seem unstable, most of all where that element is among its competing phases.", "In our tests r²SCAN made most magnetic metals' net moments too large, a few by over half. A weak moment can be several times too large, and even a large one may not be real."], "caution": "Some of these results are doubtful; see the notes after them.", "structure": {"cell": {"a": 4.114, "c": 19.999}, "sites": [["Nb", "3a", 0, 0, 0], ["Nb", "3a", 0, 0, 0.4893], ["Co", "3a", 0, 0, 0.1228], ["Co", "3a", 0, 0, 0.618], ["Co", "3a", 0, 0, 0.8712], ["Ga", "3a", 0, 0, 0.2499], ["Ga", "3a", 0, 0, 0.7422]], "relaxed_in": "r²SCAN", "starting_structure": "a calculated one, made by putting other elements into a structure from the Materials Project or the Crystallography Open Database and relaxing it with the learned potential PET-OMat"}, "values": {"magnetic_order": "ferrimagnetic", "kind_of_order_is_decided_in_this_method": true, "net_moment_μB_per_formula_unit": 0.92, "magnetisation_T": 0.11, "site_moments_μB": {"Nb2": [0.03, 0.0], "Co1": [0.36, 0.19], "Co2": [0.58, 0.01], "Co3": [1.59, -0.98]}, "list_of_orders": [{"order": "spins opposed in 1/3 of the Co2–Co3 pairs at 2.85 Å, 2/3 of the Co2–Co2 pairs at 4.11 Å and all of the Co2–Co3 pairs at 5.00 Å", "energy_meV_per_magnetic_atom": -18.6}, {"order": "spins opposed in 1/3 of the Co2–Co3 pairs at 2.85 Å, 2/3 of the Co2–Co2 pairs at 4.11 Å and 2/3 of the Co2–Co3 pairs at 5.00 Å (0.6 to 1.4 μB on Co)", "energy_meV_per_magnetic_atom": -17.6}, {"order": "spins opposed in 1/3 of the Co2–Co3 pairs at 2.85 Å, 2/3 of the Co2–Co2 pairs at 4.11 Å and all of the Co2–Co3 pairs at 5.00 Å (0.5 to 1.4 μB on Co)", "energy_meV_per_magnetic_atom": -16.9}, {"order": "the ground state's order (spins opposed in 1/3 of the Co2–Co3 pairs at 2.85 Å and none of the Co2–Co2 pairs at 4.11 Å)", "energy_meV_per_magnetic_atom": -14.8}, {"order": "parallel spins", "energy_meV_per_magnetic_atom": 0}]}, "ground_state": {"method": "r²SCAN", "program": "dft", "energy_above_hull_meV_per_atom": 66}, "notes_on_the_results": {"notes": ["By their coarse meshes of k-points, the list's energies can be several meV off.", "Spins are opposed in 1/3 of the Co2–Co3 pairs at 2.86 Å and in none of the Co2–Co2 pairs at 4.11 Å.", "This is the lowest state found from 12 collinear starts. The list's distances and energies, per magnetic atom, are from rougher runs with fewer k-points, on the structure relaxed from parallel spins. With the two compared states relaxed and with the full k-points, this state lies 26 meV per magnetic atom below parallel spins. The order that is lowest in the list ends 4.6 meV per magnetic atom above this one. The list leaves out further states, from −16.9 up. The atoms that count as magnetic here are half of the Co.", "In its magnetic order, a distortion shifts atoms by up to 0.03 Å, which is averaged out in the structure that is given.", "It isn't a half-metal: the majority spin has a gap of 0.33 eV, but the bands that touch have opposite spins."]}}